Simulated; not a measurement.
{"formula": "Ag5(PO4)Te", "space_group": "P4/nmm", "property": "lattice thermal conductivity", "of": {"temperature_K": 600}, "method": {"name": "the phonons' Boltzmann equation with three-phonon, four-phonon and isotope scattering, and wave-like tunnelling between branches, on forces from r²SCAN", "program": "The DFT code, phono3py 4.13 and FourPhonon 1.3, with our own scripts for the force constants", "known_error": "In our tests near 300 K, some in PBEsol, crystals that were too anharmonic for this method or had imaginary modes came out at 0.3 to 4 times the measured value."}, "notes": ["The crystal is taken as perfectly ordered, and any mixing of its elements on one kind of site, as in a solid solution, would usually lower the conductivity, and greatly if their masses differ widely.", "An element's sites are numbered in the order in which the structure lists them.", "Wavevectors q are in the reciprocal axes of the conventional cell.", "The values leave out spin–orbit coupling.", "The remaining notes are on the crystal's structure and ground state.", "r²SCAN puts Cu's and Ag's filled d levels too high, so such a compound's gap is typically 0.8 to 1.5 eV too narrow, and can close."], "caution": "Some of these results are doubtful; see the notes after them.", "values": {"conductivity_W_per_m_K": null}, "structure": {"origin_choice": 2, "cell": {"a": 6.986, "c": 7.387}, "sites": [["Ag", "2c", 0.25, 0.25, 0.0347], ["Ag", "8j", 0.0283, 0.0283, 0.2982], ["P", "2a", 0.75, 0.25, 0], ["O", "8i", 0.25, 0.5673, 0.8807], ["Te", "2c", 0.25, 0.25, 0.5112]], "relaxed_in": "r²SCAN", "starting_structure": "a calculated one from the Materials Project"}, "ground_state": {"method": "r²SCAN", "program": "dft", "energy_above_hull_meV_per_atom": 0, "magnetic_order": "none"}, "notes_on_the_results": {"notes": ["The conductivity isn't settled, since at 600 K the calculated widths of its phonons are on average 33.4% of their frequencies, counting none as over 100%, and we trust this perturbation theory only up to 8%. Without four-phonon scattering, whose calculated rates are unsure once they are so high, the mean width would be 15.7%. The fitted force constants give no imaginary phonon.", "The solution itself came to 0.43 W/(m K), as a mean over directions. That and the figures below may be far off, and count as no values. In our tests, crystals that were too anharmonic mostly came out at 0.4 to 0.9 times their measured conductivities, but CuI at 4 times. The force constants were fitted to the forces in 62 randomly displaced supercells, with Born charges found by perturbation theory with r²SCAN.", "By direction, the solution came to 0.47 W/(m K) in the plane of a and b, and 0.36 along c.", "The heat capacity is 2.36 MJ/(m³ K). In displacements as large as classical thermal motion's, the cubic forces are 25% of the harmonic ones. The strongest bonds set that figure, which says little of a loosely held atom. Over all the modes, most of which carry little heat, the phonons' widths are on average 33.4% of their frequencies, and would be 15.7% without four-phonon scattering. Four-phonon collisions make 41% of the scattering of those that carry the heat.", "Half of the heat is carried by phonons below 83 cm⁻¹, and nine tenths below 543, in a spectrum that reaches 1017 and whose widest gap runs from 560 to 901. Half is carried by free paths of over 0.31 nm, in modes that hold 5.6% of the heat capacity. Half is carried by phonons that are faster than 1.3 km/s, and half by those that live longer than 0.35 ps. These medians follow whichever modes still carry the heat, so more scattering can raise them.", "By frequency, in steps of 100 cm⁻¹ from zero, the shares of the heat are 53, 17, 9, 0, 2, 13, 0, 0, 0 and 5%, with 1% above 1000. By branch, counted from the lowest at each wavevector, the first 6 carry 10, 24, 3, 1, 2 and 1%, and the other 60 together 58%.", "These are the 8 modes with the largest shares of the heat on this mesh of 343 wavevectors, each with its number of equivalent wavevectors, its frequency, speed and lifetime, and their joint share: branch 2 at q = (1/7, 0, 0), ×4, 13 cm⁻¹, 1.9 km/s, 9.4 ps, 8.8%; branch 2 at q = (1/7, 0, 1/7), ×8, 18 cm⁻¹, 1.8 km/s, 3.1 ps, 4.6%; branch 2 at q = (1/7, 1/7, 1/7), ×8, 18 cm⁻¹, 1.5 km/s, 2.4 ps, 2.1%; branch 1 at q = (1/7, 0, 0), ×4, 13 cm⁻¹, 1.9 km/s, 2.3 ps, 2.0%; branch 3 at q = (1/7, 0, 0), ×4, 23 cm⁻¹, 3.1 km/s, 0.56 ps, 1.4%; branch 3 at q = (0, 0, 1/7), ×2, 22 cm⁻¹, 3.3 km/s, 0.99 ps, 1.3%; branch 2 at q = (1/7, 1/7, 0), ×4, 18 cm⁻¹, 1.8 km/s, 1.7 ps, 1.3%; branch 2 at q = (0, 0, 1/7), ×2, 12 cm⁻¹, 1.9 km/s, 2.9 ps, 1.2%. The modes nearest Γ also stand for the longer waves that the mesh misses, so their shares, and those of the lowest frequencies, depend on the mesh. The four-phonon rates are sampled at random, so the lifetime and share of a mode that is scattered mostly that way can be far off.", "It would be 27% higher without four-phonon scattering, the same with one isotope of each element, and the same by relaxation times. Tunnelling between modes gives 78% of it, or 0.34 W/(m K), which is left out of the shares of the heat above. Our own correction for the longest sound waves, which phono3py's mesh samples poorly, gives 2% of the conductivity. In grains of 100 nm, whose walls scatter every phonon, it is 0.43 W/(m K), or 100% as much. Of the heat in those grains, tunnelling aside, half is carried below 89 cm⁻¹ and nine tenths below 544, and the lowest three branches carry 36%. With the bulk crystal's tunnelling, the conductivity within such a grain is 0.47 W/(m K) along a, 0.47 along b and 0.36 along c. Tunnelling isn't calculated again for the mean values without four-phonon scattering, with one isotope of each element and in grains, but is held at 0.34 W/(m K).", "By the fitted force constants, the lowest optical mode at Γ is 30 cm⁻¹, moving the atoms mostly perpendicular to c, with 84% of its kinetic energy on Ag (84% on Ag2) and 10% on O; and the lowest mode of the waves that double the cell, at A, is 28 cm⁻¹, moving the atoms mostly perpendicular to c, with 88% of its kinetic energy on Ag (88% on Ag2). Under 40 cm⁻¹ the fit can be off by tens of cm⁻¹, and can hide a weak instability.", "At 600 K its phonons are strongly damped. Heat then also shifts their frequencies, which is left out, and can change the value by a third or more. The widths and the four-phonon share may be too high, and the conductivity too low, since the crystal has stiff bonds, with phonons up to 1017 cm⁻¹, and where such bonds swing, as in a molecular ion, this method can overstate four-phonon scattering.", "A separate calculation of its harmonic spectrum, by frozen waves, found no imaginary mode at its own wavevectors."]}, "run_times": {"this_property": ["Drawing of randomly displaced supercells: 2 s on 4 vCPUs (Intel Xeon).", "r²SCAN single point, 66 runs: from 15 s (66 atoms, 6 k-points) to 99 s (110 atoms, 9 k-points) on 16 vCPUs (AMD EPYC), summing to 42 min.", "r²SCAN DFPT permittivity and Born charges with their ground state (22 atoms, 5×5×5 k-mesh, 8×8×8 k-mesh for the density and further k-points of its own for the field's response): 5.2 min on 16 vCPUs (AMD EPYC).", "phono3py and FourPhonon, phonon Boltzmann transport with three-phonon scattering and randomly sampled four-phonon processes, after a fit of force constants to given forces (22 atoms, 343 three-phonon q-points): 3.3 min on 16 vCPUs (Intel Xeon).", "Together these used 14 vCPU-hours."]}}